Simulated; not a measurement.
{"formula": "BaBi2Nb2O9", "space_group": "Cmc2_1", "property": "Bader charges", "method": {"name": "r²SCAN, with Bader's analysis of the density", "program": "our DFT code", "known_error": "In our tests on over 100 crystals, our DFT code's and VASP's mean charges of an element differed by 0.01 e in the median, and by about 0.3 e at most, in perchlorates, where our DFT code's match a calculation with all the electrons."}, "notes": ["Sites are numbered by element in the order of the structure's list, and are given only where an element's atoms differ by 0.05 e or more.", "A Bader charge is not an oxidation state: in a salt it's usually smaller, and in an alloy it also counts how the atoms share the space.", "Our own script averages the atoms' charges, and gives any maximum of the density on a bond between two like atoms of a non-metal or metalloid to those atoms.", "The values leave out spin–orbit coupling."], "values": {"mean_charges_e": {"Ba": 1.58, "Bi": 1.97, "Nb": 2.84, "O": -1.25}, "charges_of_unlike_sites_e": {"O1": -1.35, "O2": -1.26, "O3": -1.26, "O4": -1.19, "O5": -1.23}, "mean_basin_volumes_Å3": {"Ba": 20.3, "Bi": 20.2, "Nb": 9.1, "O": 13.6}}, "structure": {"cell": {"a": 25.064, "b": 5.643, "c": 5.69}, "sites": [["Ba", "4a", 0, 0.2496, 0], ["Bi", "8b", 0.2008, 0.2566, 0.1121], ["Nb", "8b", 0.0857, 0.2504, 0.5134], ["O", "4a", 0, 0.2464, 0.4849], ["O", "8b", 0.0783, 0.4992, 0.7362], ["O", "8b", 0.0802, 0.0008, 0.2351], ["O", "8b", 0.1596, 0.2608, 0.4707], ["O", "8b", 0.2498, 0.0048, 0.2986]], "relaxed_in": "r²SCAN", "starting_structure": "a calculated one from the Alexandria database"}, "ground_state": {"method": "r²SCAN", "program": "our DFT code", "energy_above_hull_meV_per_atom": 0, "magnetic_order": "none"}, "notes_on_the_results": {"notes": ["The remaining notes are on the crystal's structure and ground state.", "Without spin–orbit coupling, a wide gap in r²SCAN of an oxide of Bi is typically within about 10% of the measured edge of absorption."]}, "run_times": {"this_property": ["Our DFT code, r²SCAN single point with Bader charges (28 atoms, 100 k-points): 28 s on 16 vCPUs (Intel Xeon)."]}}